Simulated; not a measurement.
{"step": "SiCl3F* → SiCl2F* + Cl*", "face": "tetragonal MoSi₂(110)", "about": "Part of a network of reactions for the thermal atomic layer deposition of MoSi2 on itself. The slab was cut from the crystal at rev-vdW-DF2's lattice (a = 3.215, c = 7.867 Å), and is 6.8 Å thick, with its lowest 50% of atoms held and Mo and Si outermost. In rev-vdW-DF2 its surface energy is 8% above that of the lowest face that was tried, (112), at chemical potentials midway between those of the film's equilibria with its two neighbouring solids. In rev-vdW-DF2's tests of this slab with Cl, CO and an adatom, a finer k-mesh than the energies' moved an energy of adsorption by up to 0.005 eV (0.2%), a wider cell (where the site was the same) by 0.007 eV (0.3%), and more held layers by 0.04 eV (2.1%), where the percentages are of those energies' mean size. The film is taken to be this form of the crystal, though it may grow in another, or be amorphous.", "method": "Plane-wave PAW DFT in our DFT code. rev-vdW-DF2 made the structures and vibrations, from starts that learned potentials proposed, and r²SCAN+rVV10, optB88-vdW and RPBE are single points on those structures. optB88-vdW is close kin to rev-vdW-DF2, so their agreement shows little, and RPBE has no dispersion, so it binds large fragments too weakly. A star marks what is adsorbed. Each fragment is alone in its cell on a clean face, where a film that grows is crowded and rough. Energies are electronic, with no zero-point energy unless they say so. The slab is Mo28Si56, with its lowest 42 atoms held, in a cell of 1.25 nm² by 25 Å, with a dipole correction. Its k-mesh is 2×2 shifted for structures and 3×3 for energies, which are extrapolated from a Gaussian smearing of 0.2 eV. Each energy had a search for lower electronic states. rev-vdW-DF2's also tested for a magnet, and the other methods have spin only where it found one. Wavenumbers are with the slab held still, so by the reduced mass the stretch of a bond to one of its atoms is too low, by up to about half where that atom is much the lighter. Reactants and products are each at their lowest found, and apart, from runs that aren't among those timed here. For a metal complex that any cycle doses, a whole silane, H2, O2, O3 and N2O, that is only among the forms in which it lands from the gas. Free molecules and solids were relaxed in rev-vdW-DF2 too, in cells and meshes of their own, and each method has one cutoff for them and the slab. Atoms count as bonded within 1.22 times the sum of their covalent radii plus 0.1 Å, and hollows of different stacking aren't told apart.", "search": "The learned potential PET-MAD began 18 scans and 40 guesses with the bonds half made, and refined the lowest, which it also tried at 24 other places. Another learned potential climbed from 32 copies of the lowest tops. DFT tried 4 of the lowest paths, and a lower one may exist. Moves between sites and conformers are taken to be faster than the step. One calculator jumped between all these structures, which is the likely cause of any warning on its trajectory's energy.", "known_errors": ["Against 15 barriers of small molecules on Ru, Rh, Ir and NiAl, derived from measurements (three are those of functionals that match molecular beams, one of them RPBE), the mean absolute error was 0.41 eV (46% of the mean size) in rev-vdW-DF2, 0.50 (55%) in r²SCAN+rVV10, 0.35 (39%) in optB88-vdW and 0.16 (18%) in RPBE. On average rev-vdW-DF2 put the 7 from the gas 0.56 eV (77%) too low, the 5 splittings on the surface 0.29 eV (31%) too low and the 3 recombinations 0.28 eV (22%) too high. In rev-vdW-DF2, 29 differences between them of over 0.2 eV (0.87 on average) were 58% off, and 86% had the right sign. So rev-vdW-DF2 missed our pass mark (0.2 eV and 25%, with differences under 50% off and 85% right in sign). RPBE met it. Trends between faces are barely tested. No measured case had a halogen, a precursor or a large ligand, or was on Mo or a silicide.", "A random 162 steps were searched again on PET-MAD alone, about three times as hard and from another seed. In rev-vdW-DF2 its top was over 0.1 eV lower (about 14% of a typical barrier) in 24, and that much higher in 11. Only 10 of the lower ones were converged saddles that lead to the products, and those were at most 0.5 eV lower.", "As a test of the program alone, VASP made r²SCAN+rVV10 single points on the same structures for 1099 steps of smaller fragments without spin. Its barriers differed from our DFT code's by a mean 0.004 eV (0.6% of their mean size), and by at most 0.03."], "outcome": "The top is a saddle that was converged on DFT's forces, with a negative curvature along its mode. DFT relaxations from its two sides gave the structures before and after it. Those could stop at 0.05 eV/Å, so either may be a shelf and no true minimum.", "top_above_the_reactants_eV": {"rev-vdW-DF2": 0.39, "r²SCAN+rVV10": 0.47, "optB88-vdW": 0.42, "RPBE": 0.38, "range": "0.09 eV, 22% of their mean size (0.08 eV without RPBE)"}, "top_above_the_free_molecule_eV": {"rev-vdW-DF2": -1.4, "r²SCAN+rVV10": -1.17, "optB88-vdW": -1.39, "RPBE": -0.01, "range": "1.39 eV, 140% of their mean size (0.23 eV without RPBE)", "signs": "too near zero to tell"}, "reaction_energy_eV": {"rev-vdW-DF2": -0.37, "r²SCAN+rVV10": -0.34, "optB88-vdW": -0.36, "RPBE": -0.41, "range": "0.07 eV, 19% of their mean size (0.03 eV without RPBE)", "signs": "agree"}, "rates": {"about": "By transition-state theory, at kT/h over the highest in free energy of the top and the two sides, with no tunnelling, diffusion or count of equivalent paths. Where two fragments meet, a constant is per site, and is to be multiplied by both coverages. The adsorbate's atoms vibrate harmonically on a rigid slab, with imaginary modes and those under 50 cm⁻¹ raised to that, which understates the entropy of what is loosely bound.", "°C": [200, 300, 400], "forward": {"rev-vdW-DF2_zero_point_change_to_the_top_eV": -0.01, "rev-vdW-DF2_prefactor_over_the_top_at_300_°C_per_s": "2.5e+12", "log10_rate_constant_per_s": {"rev-vdW-DF2": [8.4, 9.1, 9.6], "r²SCAN+rVV10": [7.5, 8.4, 9.0], "optB88-vdW": [8.0, 8.8, 9.3], "RPBE": [8.5, 9.2, 9.7], "range": [1.0, 0.8, 0.7], "range_without_RPBE": [0.9, 0.7, 0.6]}}, "backward": {"rev-vdW-DF2_zero_point_change_to_the_top_eV": 0.0, "rev-vdW-DF2_prefactor_over_the_top_at_300_°C_per_s": "1.6e+12", "log10_rate_constant_per_s": {"rev-vdW-DF2": [4.1, 5.5, 6.5], "r²SCAN+rVV10": [3.7, 5.2, 6.2], "optB88-vdW": [3.9, 5.4, 6.4], "RPBE": [3.8, 5.3, 6.3], "range": [0.4, 0.3, 0.3], "range_without_RPBE": [0.4, 0.3, 0.3]}}, "from_the_gas": {"about": "Of an ideal gas that is trapped at every collision, and then either leaves or takes this step, on 15 sites a nm².", "collisions_per_site_and_s_at_10_Pa": [6500.0, 5900.0, 5500.0], "log10_chance_per_collision": {"rev-vdW-DF2": [0.0, 0.0, 0.0], "r²SCAN+rVV10": [0.0, 0.0, 0.0], "optB88-vdW": [0.0, 0.0, 0.0], "RPBE": [-4.5, -4.4, -4.2], "range": [4.5, 4.4, 4.2], "range_without_RPBE": [0.0, 0.0, 0.0]}}}, "in_rev-vdW-DF2": {"apart": {"SiCl3F*": "Si to 1 Si; Cl to 1 Mo (×3)", "Cl*": "Cl to 1 Mo", "SiCl2F*": "Si to 1 Mo and 1 Si; Cl to 1 Mo (×2)"}, "along_the_path": {"before": {"eV_against_the_top_on_the_structures_mesh": -0.43, "parting_Si2–Cl3_Å": 2.31, "bonded": "Si to 1 Si; Cl to 1 Mo (×3)"}, "top": {"eV_against_the_top_on_the_structures_mesh": 0.0, "parting_Si2–Cl3_Å": 3.65, "bonded": "Si to 1 Mo and 1 Si; Cl to 1 Mo and 1 Si; Cl to 1 Mo (×2)"}, "after": {"eV_against_the_top_on_the_structures_mesh": -0.05, "parting_Si2–Cl3_Å": 3.29, "bonded": "Si to 1 Mo and 1 Si; Cl to 1 Mo and 1 Si; Cl to 1 Mo (×2)"}}, "at_the_top": {"bonds_to_the_slab_Å": {"Si2–Si(s)": [2.36], "Si2–Mo(s)": [3.07], "Cl3–Si(s)": [2.38], "Cl3–Mo(s)": [2.6], "Cl4–Mo(s)": [2.64], "Cl5–Mo(s)": [2.64]}, "own_bonds_Å": {"F1–Si2": 1.61, "Si2–Cl4": 2.26, "Si2–Cl5": 2.25}, "bader_charge_e": -1.16, "bader_charges_e": {"F1": -0.85, "Si2": 1.63, "Cl3": -0.62, "Cl4": -0.66, "Cl5": -0.67}, "work_function_eV": {"clean": 4.45, "with_it": 5.04}, "d_band_centre_of_the_bonded_atoms_when_clean_eV": -0.11, "largest_move_of_a_slab_atom_Å": 0.17, "wavenumbers_cm-1": "37 66 83 104 106 119 138 156 166 217 226 237 309 324 827", "structure_Å": "F1 0.00 0.00 3.63; Si2 0.70 -0.12 2.19; Cl3 -2.88 0.56 2.20; Cl4 1.65 -2.15 2.51; Cl5 2.31 1.43 2.51; Si(s) 1.12 -0.21 -0.13; Mo(s) -1.45 0.28 0.05; Si(s) -4.10 0.79 0.17; Mo(s) 1.98 -2.67 -0.06; Mo(s) 2.82 1.75 -0.06"}}, "doubts": ["Some of these results are doubtful; see the notes after them."], "notes_on_the_results": {"doubts": ["On a rigid slab the saddle has no imaginary mode, so its lowest one is left out of the rates."]}, "run_times": ["a search for a fragment's poses with the learned potential PET-MAD (89 atoms): 913 s on 16 vCPUs (AMD EPYC).", "a search for a step's saddles with the learned potential PET-MAD (89 atoms): 1,149 s on 16 vCPUs (AMD EPYC).", "rev-vdW-DF2 search for a saddle and its ends in our DFT code, with the learned potential PET-MAD choosing the steps, 2 runs (89 atoms): 352 to 1,315 s each on 16 vCPUs (AMD EPYC, Intel Xeon).", "rev-vdW-DF2 relaxation of a slab in our DFT code (84 atoms): 23 s on 16 vCPUs (AMD EPYC).", "rev-vdW-DF2 single point on a slab in our DFT code, with a search for lower electronic states, 3 runs (84 to 89 atoms): 23 to 313 s each on 16 vCPUs (AMD EPYC).", "r²SCAN+rVV10 single point on a slab in our DFT code, with a search for lower electronic states, 2 runs (84 to 89 atoms): 89 to 115 s each on 16 vCPUs (AMD EPYC).", "optB88-vdW single point on a slab in our DFT code, with a search for lower electronic states, 2 runs (84 to 89 atoms): 34 to 84 s each on 16 vCPUs (AMD EPYC, Intel Xeon).", "RPBE single point on a slab in our DFT code, with a search for lower electronic states, 2 runs (84 to 89 atoms): 37 to 49 s each on 16 vCPUs (AMD EPYC).", "searches for saddles and their ends with a learned potential, and not DFT (89 atoms): 20 s on one shared H100.", "rev-vdW-DF2 force constants of an adsorbate by finite differences in our DFT code (89 atoms): 1,285 s on 16 vCPUs (Intel Xeon)."]}